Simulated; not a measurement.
{"formula": "Sc2Zr2Zn", "space_group": "I4/mmm", "property": "electric field gradients and quadrupole couplings", "method": {"name": "r²SCAN", "program": "dft", "known_error": "In our tests on 74 crystals, 83 quadrupole couplings of various elements lay typically 10% from the measured ones, and within 25% four times in five, though small ones can be far off."}, "notes": ["The gradients are for atoms at rest. Vzz is the tensor's principal value of largest size. A coupling is the size of eQVzz/h, for the isotope's tabulated quadrupole moment Q (Stone, IAEA, INDC(NDS)-0833, 2021)."], "caution": "Some of these results are doubtful; see the notes after them.", "values": {"sites": {"Sc": {"Vzz_1e21_V_per_m2": -0.83, "asymmetry": 0.0, "Vzz_axis": "along c", "isotope": "45Sc", "quadrupole_coupling_size_MHz": 4.43, "highest_NQR_line_MHz": 0.949}, "Zr": {"Vzz_1e21_V_per_m2": -0.26, "asymmetry": 0.0, "isotope": "91Zr", "quadrupole_coupling_size_MHz": 1.1, "highest_NQR_line_MHz": 0.331}, "Zn": {"Vzz_1e21_V_per_m2": -2.28, "asymmetry": 0.0, "isotope": "67Zn", "quadrupole_coupling_size_MHz": 6.73, "highest_NQR_line_MHz": 2.02}}}, "structure": {"cell": {"a": 3.206, "c": 21.007}, "sites": [["Sc", "4e", 0, 0, 0.4135], ["Zr", "4e", 0, 0, 0.196], ["Zn", "2a", 0, 0, 0]], "relaxed_in": "r²SCAN", "starting_structure": "a calculated one from the Alexandria database"}, "ground_state": {"method": "r²SCAN", "program": "dft", "energy_above_hull_meV_per_atom": 50, "magnetic_order": "none"}, "notes_on_the_results": {"notes": ["At Zr and Zn, a coarser mesh of k-points may change the gradient by up to a quarter, or by 0.04 × 10²¹ V/m² where it is small."]}, "run_times": {"this_property": ["r²SCAN single point with electric field gradients, 2 runs (5 atoms): 30 s (2,048 k-points) and 42 s (3,888 k-points) on 4 vCPUs (Intel Xeon)."]}}